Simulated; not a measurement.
{"title": "Ordered monolayers of R–PO(OH)₂ (R = undec-10-enyl) on bare monoclinic WO₃(001)", "method": "Plane-wave PAW DFT in VASP 6.6.1, at 0 K with no vibrations. rev-vdW-DF2 relaxed the structures, and r²SCAN+rVV10, optB88-vdW and BEEF-vdW are single points on those. The three vdW-DFs use VASP's recommended PAW datasets at 500 eV, and r²SCAN+rVV10 harder ones at 600 eV. The single points have real-space projectors, a dipole correction and on a metal a finer mesh of k-points than the relaxations. Smearing is Gaussian, of 0.15 eV on a metal and otherwise 0.03, and energies are extrapolated to none. At each density, rigid molecules with extended chains were packed from random starts, the learned potential PET-MAD-S with D3 relaxed and varied the best of those, and DFT relaxed the lowest few. The free molecule is the lowest of up to four conformers, with its chain extended. A second search on the potential began from the lowest arrangements of the heads and their protons that it had found with ethyl tails.", "known_errors": "This kind of calculation missed our marks against measured monolayers, each of which was compared at its measured density, or else at the one with the lowest energy per molecule. For 33 layers the change of work function was off by 0.5 to 0.6 eV (69 to 87%, by the functional), mostly too negative, which is about as poor as guessing one value. Only 8 of those were measured from a clean face, and there rev-vdW-DF2 was off by 0.4 eV (56%). The tilts of 22 were off by 23° (109%), mostly too large. The thicknesses of 13 were off by 18%, and the densities of 18 by 19%, both mostly too small. The energies are unchecked. A second, harder search of 55 random layers found a packing over 0.1 eV lower for 3 of them, by up to 0.3 eV (16%). It moved their changes of work function, which depend strongly on the packing, by about 0.14 eV (12%) on average, and by up to 1.6 eV. Finer k-points moved 16 layers' energies by at most 0.02 eV (0.3% on average). The layer is a perfect crystal with at most three molecules in its cell, on a flat face. So small a cell can space the heads unevenly, which overstates a layer's crowding. A real layer has disordered chains, domains and pinholes, and may rebuild the face, as thiolates do on Cu, Ag and Au by binding adatoms. The search started from the stated form of the head, with acidic protons free to move, so another form may be lower. No barrier to forming the layer, or to its falling apart, was calculated. The energies leave out the entropy that a gas loses on binding, and any solvent, so they don't by themselves say which density forms. ", "face": {"name": "bare monoclinic WO₃(001)", "made": "The slab was cut from the bulk crystal, with 4 layers of octahedra, of which the lowest 2 are held. Half of the outer W keep their upright O. Its back is bare and relaxed. It keeps the lattice constants of r²SCAN+rVV10, and was relaxed again in each layer's own cell.", "caveat": "The crystal's relaxed lattice is up to 2.5% from the measured one (Acta Cryst. B 25, 1420), and the slab's W planes lie 3 to 4% further apart than in that relaxed crystal."}, "molecule": {"formula": "C₁₁H₂₃O₃P", "smiles": "OP(=O)(O)CCCCCCCCCC=C", "R": "undec-10-enyl"}, "equation": "R–PO(OH)₂ → RPO₃H* + H*", "notation": "* marks what is on the face, and a negative energy is downhill from the clean face and the gas. The H* is on one of the face's anions. A tilt is from the face's normal, and the thickness runs from the clean face's highest atom to each molecule's highest, both other than H, and is averaged over the cell's molecules. The change of work function is that of the vacuum level over the face, against that under the slab. It leaves out band bending.", "layers": [{"molecules_per_nm²": 3.69, "area_per_molecule_Å²": 27.1, "molecules_in_the_cell": 2, "k_points": "2×2", "energy_of_the_equation_per_molecule_eV": {"rev-vdW-DF2": -2.69, "r²SCAN+rVV10": -2.82, "optB88-vdW": -3.18, "BEEF-vdW": -2.02}, "energy_per_area_in_rev-vdW-DF2_eV_per_nm²": -9.9, "change_of_work_function_eV": {"rev-vdW-DF2": -1.76, "r²SCAN+rVV10": -1.77, "optB88-vdW": -1.77, "BEEF-vdW": -1.76}, "tilt_of_each_tail_degrees": [48, 49], "thickness_Å": 10.7, "gauche_bonds_within_the_cell's_tails": 0, "each_molecule's_bonds_to_the_face_Å": ["O–W 2.19", "O–W 2.15"], "packings_relaxed_with_the_potential": 476, "DFT's_other_packings_above_it_eV_per_molecule": [0.01, 0.04], "doubts": ["Some of these results are doubtful; see the notes after them."], "notes_on_the_results": {"doubts": ["Protons moved as it relaxed. In each cell the molecules have given none to the face, where by the equation they give 2. The values are of the relaxed structure."]}}, {"molecules_per_nm²": 1.84, "area_per_molecule_Å²": 54.2, "molecules_in_the_cell": 1, "k_points": "2×2", "energy_of_the_equation_per_molecule_eV": {"rev-vdW-DF2": -2.72, "r²SCAN+rVV10": -2.85, "optB88-vdW": -3.17, "BEEF-vdW": -2.17}, "energy_per_area_in_rev-vdW-DF2_eV_per_nm²": -5.0, "change_of_work_function_eV": {"rev-vdW-DF2": -0.99, "r²SCAN+rVV10": -1.01, "optB88-vdW": -1.0, "BEEF-vdW": -1.0}, "tilt_of_each_tail_degrees": [69], "thickness_Å": 6.0, "gauche_bonds_within_the_cell's_tails": 0, "each_molecule's_bonds_to_the_face_Å": ["O–W 2.12"], "packings_relaxed_with_the_potential": 239, "DFT's_other_packings_above_it_eV_per_molecule": [0.0, 0.14], "doubts": ["Some of these results are doubtful; see the notes after them."], "notes_on_the_results": {"doubts": ["Protons moved as it relaxed. In each cell the molecules have given none to the face, where by the equation they give 1. The values are of the relaxed structure."]}}], "between_the_densities": {"molecules_per_nm²_with_the_lowest_energy_per_molecule": {"rev-vdW-DF2": 1.84, "r²SCAN+rVV10": 1.84, "optB88-vdW": 3.69, "BEEF-vdW": 1.84}, "one_density_is_within_0.05_eV_of_the_lowest_in_every_method": true, "energy_of_each_added_molecule_eV": {"from 1.84 to 3.69 per nm²": {"rev-vdW-DF2": -2.7, "r²SCAN+rVV10": -2.8, "optB88-vdW": -3.2, "BEEF-vdW": -1.9}}, "note": "An added molecule's energy is a small difference between two layers, which magnifies their errors several times."}, "structure_of_one_layer": {"molecules_per_nm²": 3.69, "cell_Å": [[5.187, 5.208, 0.0], [-5.229, 5.208, 0.0], [0.0, 0.0, 54.0]], "atoms_Å": ["O -0.80 6.32 1.00 held", "O -1.10 1.44 1.01 held", "O 2.88 4.85 2.70 held", "O -2.56 7.49 2.78 held", "O -4.86 5.13 2.78 held", "W 4.05 6.33 2.66 held", "W -1.08 6.26 2.66 held", "O -2.29 4.81 2.75 held", "O 0.05 7.77 3.19 held", "W -3.74 3.76 3.41 held", "W 1.56 3.66 3.41 held", "O 0.37 5.11 3.17 held", "O 2.63 7.51 3.17 held", "O 0.11 2.53 3.24 held", "O 4.07 5.95 4.96 held", "O -1.42 6.23 4.98 held", "O 1.92 3.69 5.10 held", "O -3.69 4.07 5.10 held", "O 0.40 7.39 6.67 held", "O -2.21 2.54 6.73 held", "O 0.05 4.71 6.72 held", "W -1.01 6.20 6.66 held", "W -1.07 1.10 6.66 held", "O 0.46 2.13 6.73 held", "O 2.63 5.15 7.22 held", "W 1.60 3.62 7.29 held", "W -3.71 3.69 7.29 held", "O -0.02 9.96 7.22 held", "O -2.19 7.70 7.23 held", "O -2.53 5.11 7.28 held", "O -0.68 6.24 8.86 held", "O -0.98 1.37 8.87 held", "O 1.50 8.46 9.00", "O 1.22 3.56 9.02", "O 3.16 4.64 10.58", "O -2.54 7.24 10.71", "O -4.62 5.14 10.66", "W 4.23 6.17 10.60", "W -0.98 6.15 10.60", "O -2.02 4.60 10.63", "O 0.03 7.75 11.12", "W 1.59 8.76 11.15", "W 1.62 3.57 11.16", "O 0.60 5.16 11.04", "O 2.67 7.23 11.10", "O 0.08 2.51 11.19", "O 4.24 5.85 12.80", "O -1.18 6.03 12.78", "O 1.93 3.63 12.89", "O -3.51 3.89 12.89", "O 0.04 7.76 14.54", "O -2.57 1.98 14.60", "O 0.59 5.13 14.76", "W -0.98 6.20 14.54", "W 4.19 6.17 14.55", "O 0.06 2.53 14.58", "O 3.19 4.59 15.04", "W 1.63 3.55 15.06", "W 1.62 8.80 15.04", "O 0.56 10.35 15.00", "O -2.60 7.17 14.82", "O -1.99 4.58 15.00", "O 1.53 8.50 16.80", "O 1.45 3.47 16.83", "O -1.05 1.26 16.72", "P -0.79 0.51 18.02", "O -1.61 -0.83 18.14", "O 0.71 0.07 18.23", "C -1.12 1.54 19.47", "C 0.15 1.99 20.20", "C -0.12 2.88 21.41", "C 1.20 3.46 21.94", "C 1.11 4.24 23.24", "C 2.47 4.82 23.66", "C 2.44 5.58 24.98", "C 3.83 6.05 25.42", "C 3.82 6.78 26.77", "C 5.19 7.12 27.27", "C 5.61 8.34 27.62", "H 1.04 -0.71 17.66", "H -1.78 0.95 20.13", "H -1.70 2.41 19.12", "H 0.71 1.10 20.52", "H 0.80 2.53 19.50", "H -0.81 3.70 21.14", "H -0.62 2.29 22.21", "H 1.92 2.63 22.07", "H 1.64 4.11 21.15", "H 0.37 5.06 23.14", "H 0.73 3.58 24.05", "H 2.84 5.48 22.85", "H 3.20 3.99 23.73", "H 1.76 6.45 24.90", "H 2.02 4.93 25.77", "H 4.26 6.72 24.65", "H 4.51 5.18 25.48", "H 3.32 6.12 27.51", "H 3.21 7.70 26.71", "H 5.89 6.27 27.36", "H 4.95 9.21 27.56", "H 6.62 8.52 27.99", "O -0.94 6.41 16.68", "P -0.44 5.97 18.04", "O -0.45 4.42 18.27", "O 1.07 6.42 18.24", "C -1.46 6.59 19.37", "C -0.71 6.68 20.71", "C -0.05 8.04 20.95", "C 0.75 8.08 22.25", "C 1.30 9.46 22.59", "C 2.08 9.50 23.91", "C 2.52 10.91 24.30", "C 3.28 10.98 25.63", "C 3.66 12.42 26.01", "C 4.24 12.54 27.38", "C 5.41 13.12 27.68", "H 1.31 7.23 17.68", "H -2.32 5.90 19.41", "H -1.85 7.57 19.07", "H -1.43 6.49 21.53", "H 0.05 5.88 20.79", "H 0.61 8.29 20.10", "H -0.83 8.82 20.97", "H 0.11 7.73 23.09", "H 1.58 7.35 22.19", "H 1.96 9.80 21.77", "H 0.47 10.18 22.64", "H 2.96 8.84 23.85", "H 1.44 9.09 24.72", "H 3.16 11.33 23.50", "H 1.63 11.57 24.36", "H 4.20 10.36 25.57", "H 2.66 10.54 26.43", "H 2.74 13.03 25.95", "H 4.36 12.83 25.27", "H 3.63 12.12 28.20", "H 6.04 13.54 26.89", "H 5.78 13.18 28.70", "H 0.25 3.93 17.71", "H 2.75 4.21 17.60"]}, "run_times": ["rev-vdW-DF2 relaxation of a molecule in VASP, with the learned potential PET-MAD-S choosing the steps, 3 runs (38 atoms): 414 to 546 s each on 32 vCPUs (AMD EPYC, Intel Xeon).", "single points of a molecule in VASP, in rev-vdW-DF2, optB88-vdW, BEEF-vdW (38 atoms): 464 s on 32 vCPUs (AMD EPYC).", "single points of a molecule in VASP, in r²SCAN+rVV10 (38 atoms): 563 s on 32 vCPUs (AMD EPYC).", "search over packings with the learned potential PET-MAD-S and D3, 10 runs (90 to 140 atoms): 828 to 1,366 s each on 32 vCPUs (AMD EPYC, Intel Xeon).", "rev-vdW-DF2 relaxation in VASP, with the learned potential PET-MAD-S choosing the steps, 9 runs (64 to 140 atoms): 1,022 to 11,679 s each on 32 vCPUs (AMD EPYC, Intel Xeon).", "single points in VASP, in rev-vdW-DF2, optB88-vdW, BEEF-vdW, 3 runs (64 to 140 atoms): 714 to 1,081 s each on 32 vCPUs (AMD EPYC).", "single points in VASP, in r²SCAN+rVV10, 3 runs (64 to 140 atoms): 1,138 to 2,437 s each on 32 vCPUs (AMD EPYC, Intel Xeon).", "single points in VASP, in rev-vdW-DF2, with spin, 2 runs (102 to 140 atoms): 667 to 748 s each on 32 vCPUs (AMD EPYC).", "search over packings with the learned potential PET-MAD-S and D3, 10 runs (77 to 102 atoms): 427 to 1,082 s each on 16 vCPUs (AMD EPYC)."]}